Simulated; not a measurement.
{"formula": "RhPt6Sb", "space_group": "P4/mmm", "property": "magnetic ground state among collinear orders", "method": {"name": "r²SCAN", "program": "dft", "known_error": "On metals with no moment on V to Ni or in an f shell in our tests, it told rightly whether a magnet has a net moment or is an antiferromagnet in 4 of 7, gave moments to 7 of 18 that have no magnetic order, and made weak magnets' moments several times too large. Its competing phases and elements may have used any of our builds. Put on one zero, their energies agreed within 0.13 meV per atom in nine of ten, but about one magnetic run in fifty ended in another state."}, "notes": ["The moments are spins alone, and a site's is that within a sphere whose radius is about 0.4 of its atom's shortest bond.", "A label such as Pt1 counts that element's sites, in the structure's order.", "The values with spin–orbit coupling rest on a further run, with no atom moved and the spins started along c. All the others leave it out.", "The magnetic orders were compared without spin–orbit coupling, which is strong on Rh, and can change which is lowest.", "r²SCAN can give a metal moments that are too large, or that the real one lacks, and can choose the wrong order."], "caution": "Some of these results are doubtful; see the notes after them.", "values": {"magnetic_order": "antiferromagnetic", "kind_of_order_is_decided_in_this_method": false, "net_moment_μB_per_formula_unit": 0.0, "site_moments_μB": {"Rh": [1.19, -1.19], "Pt1": [0.32, -0.32], "Pt3": [0.25, -0.25]}, "with_spin_orbit": {"sizes_of_spin_moments_μB": {"Rh": 0.92, "Pt": {"from": 0.0, "to": 0.18}}}, "without_it_on_the_same_k_points": {"sizes_of_spin_moments_μB": {"Rh": 1.13, "Pt": {"from": 0.0, "to": 0.3}}}, "list_of_orders": [{"order": "parallel spins", "energy_meV_per_magnetic_atom": 0}, {"order": "the ground state's order (spins opposed in none of the Rh–Rh pairs at 3.97 Å and all at 8.03 Å)", "energy_meV_per_magnetic_atom": 0.0}, {"order": "spins opposed in 1/4 of the Rh–Rh pairs at 3.97 Å and none at 8.03 Å", "energy_meV_per_magnetic_atom": 7.8}, {"order": "spins opposed in half of the Rh–Rh pairs at 3.97 Å and none at 8.03 Å", "energy_meV_per_magnetic_atom": 17.0}, {"order": "spins opposed in all of the Rh–Rh pairs at 3.97 Å and none at 8.03 Å", "energy_meV_per_magnetic_atom": 33}]}, "structure": {"cell": {"a": 3.989, "c": 7.951}, "sites": [["Rh", "1a", 0, 0, 0], ["Pt", "1c", 0.5, 0.5, 0], ["Pt", "1d", 0.5, 0.5, 0.5], ["Pt", "4i", 0, 0.5, 0.2425], ["Sb", "1b", 0, 0, 0.5]], "relaxed_in": "r²SCAN", "starting_structure": "a calculated one from the Alexandria database"}, "ground_state": {"method": "r²SCAN", "program": "dft", "energy_above_hull_meV_per_atom": 93}, "notes_on_the_results": {"notes": ["By their coarse meshes of k-points, the list's energies can be several meV off.", "The magnetic order is undecided, since the lowest states are too close to rank with confidence. One of them has a net moment of 2.9 μB per formula unit, and the values are for another. Spins are parallel out to 5.64 Å, and opposed in all of the Rh–Rh pairs at 7.95 Å and in none at 7.98 Å. The spins form alternating (001) layers, 8.0 Å apart.", "This is the lowest state found from nine collinear starts. The list's distances and energies, per Rh, are from rougher runs with fewer k-points, on the structure relaxed from parallel spins. With the two compared states relaxed and with the full k-points, this state lies 2.6 meV per Rh below parallel spins. The list leaves out further states, from +36 up."]}}